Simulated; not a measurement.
{"formula": "La4InSbS9", "space_group": "P4_12_12", "property": "the gap in a hybrid made for molecules, with unscreened exchange at long range", "method": {"name": "a long-range corrected hybrid, starting from the crystal as relaxed in r²SCAN", "program": "dft", "settings": {"hybrid": "LC-wPBE"}, "run_in": "LC-ωPBE", "as_run": ["The DFT code calculated the crystal as relaxed in r²SCAN, with no atom moved, in LC-ωPBE, which has no exact exchange at short range and 100% at long range, on PBE."], "in_general": "CAM-B3LYP (Yanai et al., 2004) and LC-ωPBE (Vydrov and Scuseria, 2006) lack a crystal's screening. Spin–orbit coupling and zero-point motion are left out. Allowing for those, in our tests CAM-B3LYP's gaps were 1 to 3 eV too wide in semiconductors and main-group oxides, and LC-ωPBE's 4 to 5, reaching 5 and 7 with partly filled d shells. CAM-B3LYP was within about 1 eV in alkali halides and alkaline-earth fluorides. The DFT code gives the levels and the moments. Our own scripts find the band edges, taking levels between the k-mesh's points from a like hybrid of shorter range."}, "notes": ["The DFT code calculated the crystal as relaxed in r²SCAN, with no atom moved, in LC-ωPBE, which has no exact exchange at short range and 100% at long range, on PBE."], "structure": {"cell": {"a": 10.36, "c": 28.413}, "sites": [["La", "8b", 0.0007, 0.2333, 0.1991], ["La", "8b", 0.0101, 0.351, 0.0517], ["La", "8b", 0.0566, 0.7279, 0.9072], ["La", "8b", 0.06, 0.2748, 0.9105], ["In", "8b", 0.0122, 0.7966, 0.0468], ["Sb", "8b", 0.0085, 0.1346, 0.6935], ["S", "4a", 0.1813, 0.1813, 0], ["S", "4a", 0.8095, 0.8095, 0], ["S", "8b", 0.0033, 0.6049, 0.0981], ["S", "8b", 0.0001, 0.4967, 0.717], ["S", "8b", 0.0049, 0.983, 0.103], ["S", "8b", 0.0108, 0.1727, 0.7877], ["S", "8b", 0.0194, 0.8134, 0.8001], ["S", "8b", 0.1744, 0.7017, 0.626], ["S", "8b", 0.1869, 0.2991, 0.1273], ["S", "8b", 0.1941, 0.7982, 0.5049]], "relaxed_in": "r²SCAN", "starting_structure": "a measured one from the Crystallography Open Database"}, "values": {"band_gap_by_LC-ωPBE_in_eV": 8.03}, "notes_on_the_results": {"notes": ["Band gap (LC-ωPBE): 8.03 eV, indirect, from Γ to X. The least direct gap is 8.05 eV, at Γ. r²SCAN's own gap is 2.66 eV, from Γ to M, and its least direct gap is 2.68 eV."]}, "run_times": {"this_calculation": ["LC-ωPBE single point (120 atoms, 4 k-points): 13 h on 32 vCPUs (Intel Xeon)."]}}